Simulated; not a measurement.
{"material": "amorphous B₄₅Si₃₉H₁₆ at 1.946 g/cm³", "nominal_atomic_percent": {"B": 45.0, "H": 16.0, "Si": 39.0}, "how_its_cells_were_made": "Learned potentials (NEPs) cooled 6 melts of about 113 atoms (starting temperature 2200 to 2600 K) at 4.9 to 20 K/ps, at the stated density. Of several coolings of each, the amorphous one of lowest energy was annealed by the learned potential PET-MAD. The amorphous ones were 6 from NEP89. VASP, in r²SCAN+rVV10 without spin, then relaxed each glass's atoms at 0 K. Springs hindered gas molecules from forming while it was hot. The density is an input. So fast a quench leaves far more dangling bonds than a real film has, and the composition may really crystallise or unmix.", "cells": 6, "density": {"method": "It's an input.", "g_per_cm3": 1.95}, "pressure": {"method": "The static pressure at that density, in r²SCAN+rVV10 by our DFT code.", "known_error": "It was within 1.5 GPa of VASP's in 19 films. It depends on the quench, and isn't a prediction of a deposited film's stress.", "gpa": -1.7}, "thermal_conductivity": {"method": "Calculated by the harmonic theory of Allen and Feldman, in r²SCAN+rVV10 without spin, by our plane-wave PAW DFT code. That relaxed each cell's atoms again at its volume, to 0.003 eV/Å, and found its force constants by perturbation theory, at 500 eV and the k-point (¼, ¼, ¼). They were interpolated to 4×4×4 wavevectors. The long-ranged forces of the Born charges are left out in every cell, where the filled and empty levels at that k-point, which may be a defect's, lie within 0.5 eV, and the levels there are smeared by 0.05 eV. A mode's diffusivity sums its couplings to the others by the heat flux, and we gave that sum's delta function a Gaussian's standard deviation of 1.4 to 1.6 meV, which is four spacings of the lower half of the modes. The modes have Bose–Einstein statistics, and the structure is frozen at every temperature. Anharmonicity, the long free paths of sound waves, any electrons' heat and a film's interfaces are left out.", "known_error": "It failed its check, and can read far too low. For 17 films of silicon nitride, silicon and carbon at room temperature, it gave a median 0.7 of the measured value, and 0.4 to 1.0 for eight in ten. It told them apart no better than one constant does. Hydrogenated silicon came out at a third of the measured value, and a bulk diamond-like carbon at under a tenth. Three carbon films read 0.8 to 1.5 at room temperature, and 0.4 to 0.9 at 100 K.", "numerical_tests": "In tests on ten networks' cells, more k-points moved the value at 300 K by 1% or less, and the Born charges' forces by up to 3%. Twice the atoms raised silicon's by 11%. VASP's force constants, with our own sum, agreed within about 1% in one cell.", "cautions": ["Some of these results are doubtful; see the notes after them."], "at_300_k_w_per_m_k": 0.53, "its_standard_error_over_the_cells": 0.007, "by_cell_at_300_k_w_per_m_k": {"1": 0.529, "2": 0.549, "3": 0.508, "4": 0.538, "5": 0.51, "6": 0.547}, "thermal_diffusivity_at_300_k_mm2_per_s": 0.299, "by_temperature_w_per_m_k": {"100 K": 0.299, "150 K": 0.404, "200 K": 0.466, "250 K": 0.505, "300 K": 0.53, "400 K": 0.56, "500 K": 0.575, "600 K": 0.584}, "notes_on_the_results": {"cautions": ["In cells 1, 2, 4, 5 and 6, halving or doubling the Gaussian changes the value at 100 K by 11 to 13%."]}}, "minimum_thermal_conductivity": {"method": "Cahill and Pohl's formula, for comparison, with the speeds of sound from Voigt's averages of VASP's r²SCAN+rVV10 elastic constants. For those a learned potential proposed how the ions follow a strain.", "known_error": "For 17 films, the value at 300 K was a median 0.75 of the measured one, and 0.55 to 1.5 for eight in ten. It told them apart no better than one constant does.", "longitudinal_and_transverse_speeds_km_per_s": [7.55, 4.48], "at_300_k_w_per_m_k": 1.3, "at_high_temperature_w_per_m_k": 1.6}, "thermodynamics": {"method": "Our harmonic sums over the same r²SCAN+rVV10 modes of our DFT code, at constant volume.", "known_error": "They weren't checked against measurements. They leave out anharmonicity, expansion, the glass transition and the configurational entropy.", "heat_capacity_j_per_g_k": {"100 K": 0.275, "150 K": 0.468, "200 K": 0.641, "250 K": 0.79, "300 K": 0.913, "400 K": 1.09, "500 K": 1.2, "600 K": 1.28}, "vibrational_entropy_at_300_k_j_per_k_and_mole_of_atoms": 12.3, "zero_point_energy_mev_per_atom": 116.0}, "vibrations": {"method": "Our sums over the same harmonic r²SCAN+rVV10 modes and Allen–Feldman diffusivities of our DFT code, with the cells pooled. A participation ratio is 1 where all atoms share a mode's energy equally.", "known_error": "They weren't checked against measurements. In four cells of various glasses, VASP's wavenumbers agreed within about 5 cm⁻¹ (root mean square). So small a cell describes the lowest band poorly, and overstates a localised mode's participation ratio.", "columns": ["per cent of the modes", "their mean diffusivity in mm²/s", "per cent of the conductivity at 300 K", "their mean participation ratio at Γ"], "by_wavenumber_per_cm": {"0 to 200": [14.6, 0.665, 53.7, 0.28], "200 to 400": [22.3, 0.338, 36.9, 0.31], "400 to 600": [20.9, 0.097, 7.9, 0.22], "600 to 800": [17.8, 0.025, 1.1, 0.14], "800 to 1000": [16.8, 0.016, 0.4, 0.1], "1000 to 1200": [2.1, 0.007, 0.0, 0.06], "1200 to 1400": [0.1, 0.0, 0.0, 0.01], "2000 to 2200": [0.6, 0.0, 0.0, 0.01], "2200 to 2400": [0.5, 0.0, 0.0, 0.01], "2400 to 2600": [2.9, 0.002, 0.0, 0.01], "2600 to 2800": [1.2, 0.002, 0.0, 0.01]}}, "run_times": ["r²SCAN+rVV10 relaxation, perturbation theory and Allen–Feldman sums in our DFT code, 6 runs (111 to 115 atoms): 515 to 729 s each on 16 vCPUs (AMD EPYC)."]}